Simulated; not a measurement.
{"formula": "Rb4U3PuO12", "space_group": "I4/mmm", "property": "magnetic ground state among collinear orders", "method": {"name": "r²SCAN+U (U = 1 eV on uranium)", "program": "dft", "known_error": "On oxides and halides of Ce and uranium we have tested it on only two measured magnets, which are too few to give its error."}, "notes": ["The moments are spins alone, and a site's is that within a sphere whose radius is about 0.4 of its atom's shortest bond.", "A label such as U2 counts that element's sites, in the structure's order.", "The values with spin–orbit coupling rest on a further run, with no atom moved and the spins started along c. All the others leave it out. A small change in an actinide's spin doesn't show that the coupling matters little.", "A partly filled 5f shell has several states in r²SCAN, and a calculation can end in one that is up to 0.1 eV per atom above the lowest, with another gap and another ranking of the magnetic orders.", "The moments on uranium and plutonium are the spins alone, without the orbital moment, which opposes the spin and is usually as large or larger. The real moments on uranium and plutonium, and their order, may be quite different, or they may vanish.", "r²SCAN puts the filled 5f levels of plutonium too high and the empty ones too low, so the real gap may be much wider than r²SCAN's, as it was by 1.5 to 2 eV in our tests of three dioxides.", "With spin–orbit coupling a gap in r²SCAN+U is usually too narrow, so it needn't be nearer the real one than the gap without.", "With a U, an order of the f orbitals can distort a crystal far more than it really does."], "caution": "Some of these results are doubtful; see the notes after them.", "structure": {"cell": {"a": 8.671, "c": 8.68}, "sites": [["Rb", "8f", 0.25, 0.25, 0.25], ["U", "2a", 0, 0, 0], ["U", "4c", 0, 0.5, 0], ["Pu", "2b", 0, 0, 0.5], ["O", "4d", 0, 0.5, 0.25], ["O", "4e", 0, 0, 0.2363], ["O", "8i", 0.2439, 0, 0], ["O", "8j", 0.2437, 0.5, 0]], "relaxed_in": "r²SCAN+U (U = 1 eV on uranium)", "starting_structure": "a calculated one from the Alexandria database"}, "values": {"magnetic_order": "antiferromagnetic", "kind_of_order_is_decided_in_this_method": true, "net_moment_μB_per_formula_unit": 0.0, "site_moments_μB": {"U2": [0.91, -0.91], "Pu": [3.62, -3.62]}, "with_spin_orbit": {"sizes_of_spin_moments_μB": {"U": {"from": 0.01, "to": 0.84}, "Pu": 3.41}}, "without_it_on_the_same_k_points": {"sizes_of_spin_moments_μB": {"U": {"from": 0.0, "to": 0.91}, "Pu": 3.62}}, "list_of_orders": [{"order": "the ground state's order (spins opposed in all of the Pu–U2 pairs at 4.34 Å, all of the U2–U2 pairs at 4.34 Å and none at 6.13 Å)", "energy_meV_per_magnetic_atom": -7.1}, {"order": "spins opposed in all of the Pu–U2 pairs at 4.34 Å, none of the U2–U2 pairs at 4.34 Å and none at 6.13 Å", "energy_meV_per_magnetic_atom": -3.6}, {"order": "spins opposed in half of the Pu–U2 pairs at 4.34 Å, all of the U2–U2 pairs at 4.34 Å and all at 6.13 Å", "energy_meV_per_magnetic_atom": 0}]}, "ground_state": {"method": "r²SCAN+U", "program": "dft", "energy_above_hull_meV_per_atom": 35}, "notes_on_the_results": {"notes": ["By their coarse meshes of k-points, the list's energies can be several meV off.", "The crystal's relaxation began in space group Im-3m with 20 atoms in the primitive cell, and didn't keep that symmetry.", "Spins are opposed in all of the Pu–U2 pairs at 4.34 Å and in all of the U2–U2 pairs at 4.34 Å. The spins form alternating (111) layers, 2.5 Å apart. The pairs that O bridges at over 140° are Pu–O–U at 4.34 Å (180°), all opposed; and U–O–U at 4.34 Å (180°), all opposed.", "This is the lowest state found from five collinear starts. The list's distances and energies, per magnetic atom, are from rougher runs with fewer k-points, on the structure relaxed from parallel spins. With the two compared states relaxed and with the full k-points, this state lies 3.0 meV per magnetic atom below the state that parallel spins led to. Some spins of a parallel start turned over by themselves, so there is no relaxed parallel state to compare with. The list leaves out further states, from +0.3 up. The atoms that count as magnetic here are 2/3 of the U and all of the Pu.", "The electrons with a U may settle in several states, and this is the lowest that a search found in this cell. The orbitals with a U have less symmetry than the starting structure, and the atoms were free to follow. A run that starts from free atoms' orbitals, with high parallel spins, ends instead in a metal. That lies 8 meV per atom above the lowest state that a search of the orbitals finds, with both on a starting guess that a learned potential had relaxed and DFT hadn't.", "The ground state's band edges weren't searched for again with spin–orbit coupling, so its gap with that may be too wide."]}}